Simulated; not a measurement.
{"material": "amorphous SiO₂/largely crystalline HfO₂ with an oxide layer of 50% Gd and 50% Yb", "family": "dipole layers between amorphous silica and largely crystalline hafnia", "design": {"dopant": "Gd", "codopant": "Yb", "share": 50}, "added_cations_1e14_per_cm2": {"Gd": 3.63, "Yb": 3.63}, "method": "Learned potentials made this structure. NEP89 quenched the two films, and PET-MAD relaxed them, and then, with every mass set to 25 u, melted the middle of the stack at 5000 K, held it at 3200 K for 4.5 ps, cooled it to 1400 K in 9 ps and then to 100 K, and relaxed it. r²SCAN in VASP at 420 eV (PAW, Γ point, dipole correction) then relaxed it for up to 12 steps, towards 0.12 eV/Å. Atoms tagged 0 stayed where the potentials put them, and those tagged 2 moved as one body. A threshold shift is the vacuum step of a blank, which is the same stack with a layer of HfO₂, less this stack's. The learned potential is poor for open 4f shells, so it melted Y in place of Gd, and only the DFT relaxation tells the two apart. There Gd is trivalent, with its 4f electrons held in the core, so their levels are left out of the gap. The learned potential is poor for open 4f shells, so it melted Lu in place of Yb, and only the DFT relaxation tells the two apart. There Yb is trivalent, with its 4f electrons held in the core, so their levels are left out of the gap. Our DFT code has no PAW file of Eu, Gd or Yb with 4f in the core, so VASP calculated these cells. The undoped ones are our DFT code's.", "check_against_measurements": "This method missed its check: for six elements, differences between mean shifts were 0.32 V off, where 0.25 was allowed and predicting no change gives 0.44. That supports a large change's direction, and not its size. The other quantities are unchecked. Measured with Gd alone, in other stacks: about −0.35 V from a cap of unknown dose, though +0.11 V without the gate's silicon overlayer (Caraveo-Frescas et al., Applied Physics Letters, 2012). No measured shift was compared for Yb.", "limits": "There is no silicon channel, gate metal or fixed charge, and the layer was put at the interface by hand. The potentials have no explicit long-range electrostatics. PET-MAD's energies favour large dipoles more than r²SCAN's do, so it probably exaggerates differences between layers. The slab's free faces can set its gap. The melt's height is fixed by an assumed volume for each oxide, which the added thickness mostly repeats.", "note": "This is one small glass. Its step scatters from glass to glass by 0.6 to 1.2 V, depending on the layer, so only the mean of many is a prediction. A state's shares are of its weight inside VASP's PAW spheres, and another division would give other shares.", "zero_of_the_shifts": "The blank only adds HfO₂ to HfO₂, which should shift nothing, yet its vacuum step lies 0.26 ± 0.05 V from that of the stack with no layer, for an unknown cause. So the zero of these shifts is unsure by about that much, and those from the blank were mostly more negative than the measured ones.", "threshold_shift_of_all_cells_V": {"mean": -0.424, "standard_error": 0.083, "cells": 128, "mean_from_the_stack_with_no_layer": -0.159}, "r2SCAN": {"vacuum_step_hafnia_less_silica_eV": -0.834, "slab_gap_eV": 3.859, "highest_filled_state_shares": {"O": 0.71, "Si": 0.0, "Hf": 0.03, "Yb": 0.25, "Gd": 0.01}, "lowest_empty_state_shares": {"O": 0.36, "Si": 0.12, "Hf": 0.13, "Yb": 0.21, "Gd": 0.18}, "threshold_shift_V": -0.759, "largest_force_left_eV_per_angstrom": 0.139, "dopants": {"Gd": {"effective_coordination_number": 5.23, "oxygen_bond_angstrom": 2.298, "share_of_its_oxygens_on_Si": 0.3, "share_of_its_oxygens_on_Hf": 0.7}, "Yb": {"effective_coordination_number": 4.5, "oxygen_bond_angstrom": 2.153, "share_of_its_oxygens_on_Si": 0.13, "share_of_its_oxygens_on_Hf": 0.8}}, "Si_O_Si_bridges": 45, "oxygens_on_one_Si": 6, "O_O_bonds": 0}, "structure_from_the_learned_potentials": {"cell_angstrom": [10.5, 10.5, 29.0], "elements": "O O O Si O Si O Si O O O Si Si O Si O Si O O Si O O O Si Si O O O Si Si O Si O Si O Si O Si O Si O O Si O Si O O O O Si O O O O O O O O O O Si O Si O Si O O O O O Si O O O O O Hf O Hf Hf Hf Hf O O O O Hf O O Hf O O Hf O O Hf O O Hf O O O Hf O O O O Hf O Hf Hf O O O Hf O Hf O Hf O Hf O O Hf O O O O O O O O O O Hf Hf O Hf O Hf O O Hf O Yb Gd O O O O O O Gd Yb Yb O O O Yb Gd O O O Gd", "tags": "00010110010111000001011011011100011010101001101101001010110000110101000111112111221121212222221222112111212122122211121211122221211211212212211211111111111111111111", "positions_angstrom": [[5.747, 2.725, 7.534], [1.735, 3.892, 5.565], [0.318, 4.396, 7.712], [6.306, 3.048, 8.989], [6.294, 5.914, 7.394], [4.874, 3.656, 11.442], [1.768, 4.012, 9.838], [0.259, 4.372, 6.084], [9.318, 0.576, 5.304], [7.105, 6.319, 9.943], [5.131, 6.697, 5.298], [8.14, 1.323, 13.386], [0.988, 5.158, 8.99], [1.261, 2.153, 11.65], [8.843, 1.992, 5.964], [10.344, 5.91, 5.681], [7.461, 5.685, 8.496], [9.013, 8.357, 5.944], [1.593, 8.544, 7.668], [7.045, 5.999, 11.532], [6.5, 4.325, 5.343], [5.475, 10.143, 10.574], [0.305, 10.011, 11.571], [5.953, 2.95, 5.945], [2.818, 7.826, 8.563], [6.595, 7.247, 12.366], [3.918, 0.04, 8.53], [10.236, 5.647, 9.918], [10.124, 5.8, 11.532], [3.884, 10.023, 10.113], [9.634, 3.344, 5.474], [9.035, 6.769, 6.146], [1.346, 0.962, 8.336], [1.754, 3.682, 11.418], [5.228, 2.092, 11.904], [6.416, 5.857, 5.765], [0.013, 7.318, 11.874], [2.049, 9.017, 6.185], [5.059, 3.691, 9.837], [10.226, 0.905, 8.367], [1.174, 8.852, 13.669], [4.352, 7.884, 7.637], [3.193, 3.701, 6.293], [2.094, 6.371, 8.821], [10.452, 8.778, 12.6], [0.735, 9.336, 5.328], [3.271, 8.499, 9.955], [9.815, 7.869, 15.95], [9.304, 1.963, 7.533], [6.202, 0.972, 11.101], [8.743, 6.346, 7.718], [9.842, 10.011, 7.64], [0.708, 4.722, 12.142], [4.4, 3.028, 5.38], [8.565, 5.461, 12.026], [3.531, 5.275, 6.774], [3.329, 3.843, 11.932], [3.121, 0.272, 11.271], [7.236, 1.981, 5.629], [2.794, 10.474, 6.293], [9.833, 9.723, 6.04], [7.792, 6.409, 5.19], [0.028, 1.089, 11.409], [6.851, 1.79, 9.869], [3.943, 6.858, 6.401], [9.871, 1.215, 9.928], [7.516, 4.09, 8.813], [2.174, 3.327, 16.508], [2.828, 7.73, 5.587], [3.059, 2.506, 7.416], [2.815, 0.906, 7.645], [7.172, 0.484, 12.315], [2.366, 2.725, 20.146], [3.972, 2.617, 18.134], [4.048, 8.041, 18.154], [0.482, 5.351, 18.103], [0.513, 5.609, 23.379], [4.673, 1.601, 15.26], [8.281, 6.86, 16.622], [0.563, 1.273, 19.645], [2.264, 8.273, 22.275], [7.512, 5.609, 23.379], [7.013, 6.886, 15.142], [6.392, 10.36, 16.664], [7.513, 6.862, 21.796], [4.701, 9.339, 13.806], [9.262, 8.272, 22.278], [5.775, 2.734, 20.118], [7.51, 4.138, 21.992], [5.759, 3.022, 22.282], [0.511, 9.388, 21.992], [9.26, 4.461, 23.807], [7.513, 0.357, 23.385], [7.51, 1.611, 21.804], [6.287, 3.796, 16.063], [0.512, 0.356, 23.386], [5.767, 9.71, 23.807], [2.262, 4.459, 23.809], [2.239, 3.986, 18.466], [1.267, 0.361, 17.427], [7.515, 9.39, 21.988], [0.773, 7.97, 18.151], [7.341, 6.878, 19.718], [5.927, 0.267, 19.568], [5.757, 1.654, 23.758], [7.227, 8.004, 17.968], [2.26, 6.902, 23.747], [0.648, 6.757, 19.694], [5.762, 6.904, 23.749], [4.011, 5.609, 23.378], [2.934, 1.56, 16.456], [4.008, 4.136, 21.989], [9.26, 9.708, 23.81], [9.264, 1.652, 23.758], [2.344, 9.24, 18.31], [9.26, 7.503, 20.124], [5.654, 9.349, 18.188], [2.259, 1.649, 23.76], [6.604, 1.691, 15.884], [5.759, 4.464, 23.804], [4.084, 1.361, 19.692], [5.75, 8.137, 20.133], [2.28, 0.168, 19.846], [2.26, 3.019, 22.284], [0.512, 6.861, 21.794], [4.012, 6.862, 21.794], [2.264, 9.707, 23.805], [9.034, 2.975, 20.099], [9.264, 6.902, 23.751], [7.541, 2.306, 17.768], [2.303, 8.028, 20.139], [0.512, 1.609, 21.802], [7.915, 5.5, 18.293], [2.153, 8.639, 16.172], [9.26, 3.021, 22.283], [3.986, 6.593, 19.648], [4.009, 1.61, 21.802], [5.765, 8.273, 22.275], [5.758, 5.595, 19.843], [4.014, 0.356, 23.385], [4.016, 9.389, 21.991], [9.299, 0.349, 19.512], [7.67, 1.484, 19.687], [0.512, 4.136, 21.992], [7.335, 4.723, 14.566], [6.9, 8.766, 13.83], [8.097, 0.512, 14.793], [2.244, 5.482, 19.984], [2.36, 6.232, 14.834], [9.509, 1.58, 12.595], [3.845, 5.263, 18.076], [9.056, 9.016, 13.323], [5.717, 4.091, 18.248], [3.002, 8.039, 14.35], [9.283, 3.865, 17.907], [3.922, 0.108, 17.862], [8.962, 5.023, 15.91], [6.008, 4.723, 12.012], [1.067, 6.631, 16.342], [3.693, 0.704, 13.342], [7.407, 2.665, 13.922], [0.496, 2.739, 18.369], [2.077, 0.765, 14.792], [0.422, 9.871, 15.575]]}, "structure_after_r2SCAN": {"cell_angstrom": [10.5, 10.5, 29.0], "elements": "O O O Si O Si O Si O O O Si Si O Si O Si O O Si O O O Si Si O O O Si Si O Si O Si O Si O Si O Si O O Si O Si O O O O Si O O O O O O O O O O Si O Si O Si O O O O O Si O O O O O Hf O Hf Hf Hf Hf O O O O Hf O O Hf O O Hf O O Hf O O Hf O O O Hf O O O O Hf O Hf Hf O O O Hf O Hf O Hf O Hf O O Hf O O O O O O O O O O Hf Hf O Hf O Hf O O Hf O Yb Gd O O O O O O Gd Yb Yb O O O Yb Gd O O O Gd", "tags": "00010110010111000001011011011100011010101001101101001010110000110101000111112111221121212222221222112111212122122211121211122221211211212212211211111111111111111111", "positions_angstrom": [[5.747, 2.725, 7.534], [1.735, 3.892, 5.565], [0.318, 4.396, 7.712], [6.317, 3.038, 8.986], [6.294, 5.914, 7.394], [4.907, 3.632, 11.449], [1.809, 4.007, 9.825], [0.259, 4.372, 6.084], [9.318, 0.576, 5.304], [7.099, 6.315, 9.946], [5.131, 6.697, 5.298], [8.168, 1.288, 13.329], [1.016, 5.144, 8.982], [1.28, 2.137, 11.607], [8.843, 1.992, 5.964], [10.344, 5.91, 5.681], [7.461, 5.685, 8.496], [9.013, 8.357, 5.944], [1.593, 8.544, 7.668], [7.098, 5.982, 11.538], [6.5, 4.325, 5.343], [5.482, 10.116, 10.556], [0.347, 9.975, 11.494], [5.953, 2.95, 5.945], [2.822, 7.819, 8.561], [6.766, 7.233, 12.424], [3.918, 0.04, 8.53], [10.263, 5.632, 9.896], [10.148, 5.758, 11.509], [3.895, 10.011, 10.095], [9.634, 3.344, 5.474], [9.035, 6.769, 6.146], [1.346, 0.962, 8.336], [1.791, 3.659, 11.403], [5.28, 2.065, 11.885], [6.416, 5.857, 5.765], [-0.026, 7.291, 11.844], [2.049, 9.017, 6.185], [5.084, 3.683, 9.843], [10.226, 0.905, 8.367], [1.44, 8.754, 13.479], [4.352, 7.884, 7.637], [3.193, 3.701, 6.293], [2.11, 6.362, 8.802], [10.604, 8.748, 12.551], [0.735, 9.336, 5.328], [3.286, 8.484, 9.951], [9.96, 7.538, 15.815], [9.304, 1.963, 7.533], [6.234, 0.938, 11.07], [8.743, 6.346, 7.718], [9.842, 10.011, 7.64], [0.748, 4.706, 12.122], [4.4, 3.028, 5.38], [8.601, 5.367, 11.961], [3.531, 5.275, 6.774], [3.36, 3.811, 11.927], [3.113, 0.287, 11.212], [7.236, 1.981, 5.629], [2.794, 10.474, 6.293], [9.833, 9.723, 6.04], [7.792, 6.409, 5.19], [0.064, 1.061, 11.384], [6.857, 1.757, 9.825], [3.943, 6.858, 6.401], [9.866, 1.202, 9.922], [7.516, 4.09, 8.813], [2.126, 3.247, 16.438], [2.828, 7.73, 5.587], [3.059, 2.506, 7.416], [2.815, 0.906, 7.645], [7.252, 0.438, 12.23], [2.312, 2.59, 20.054], [3.889, 2.494, 18.069], [4.062, 7.916, 18.05], [0.421, 5.212, 18.024], [0.479, 5.496, 23.252], [4.638, 1.488, 15.251], [8.394, 6.659, 16.582], [0.559, 1.128, 19.555], [2.23, 8.16, 22.147], [7.478, 5.496, 23.252], [7.081, 6.793, 15.154], [6.371, 10.172, 16.48], [7.48, 6.748, 21.668], [4.834, 9.285, 13.74], [9.228, 8.159, 22.15], [5.733, 2.603, 20.008], [7.477, 4.024, 21.864], [5.726, 2.909, 22.154], [0.478, 9.275, 21.864], [9.227, 4.348, 23.679], [7.48, 0.244, 23.258], [7.476, 1.498, 21.676], [6.178, 3.658, 15.953], [0.479, 0.243, 23.258], [5.733, 9.597, 23.679], [2.228, 4.346, 23.682], [2.173, 3.858, 18.411], [1.276, 0.211, 17.324], [7.481, 9.277, 21.861], [0.822, 7.824, 18.014], [7.319, 6.778, 19.602], [5.932, 0.152, 19.412], [5.723, 1.54, 23.63], [7.26, 7.876, 17.847], [2.227, 6.788, 23.62], [0.615, 6.656, 19.576], [5.728, 6.791, 23.622], [3.977, 5.496, 23.25], [2.87, 1.465, 16.397], [3.975, 4.023, 21.862], [9.226, 9.595, 23.682], [9.23, 1.538, 23.63], [2.365, 9.116, 18.192], [9.242, 7.411, 19.998], [5.665, 9.207, 18.062], [2.226, 1.536, 23.633], [6.578, 1.574, 15.811], [5.726, 4.35, 23.676], [4.075, 1.221, 19.592], [5.74, 8.043, 20.014], [2.278, 0.044, 19.73], [2.226, 2.906, 22.157], [0.478, 6.748, 21.667], [3.979, 6.749, 21.666], [2.231, 9.594, 23.677], [8.978, 2.869, 19.978], [9.231, 6.789, 23.624], [7.495, 2.156, 17.656], [2.282, 7.918, 20.022], [0.478, 1.496, 21.675], [7.943, 5.372, 18.25], [2.247, 8.472, 16.056], [9.226, 2.908, 22.156], [3.938, 6.486, 19.544], [3.975, 1.497, 21.675], [5.731, 8.16, 22.148], [5.707, 5.522, 19.694], [3.981, 0.243, 23.257], [3.983, 9.276, 21.863], [9.275, 0.25, 19.422], [7.643, 1.361, 19.593], [0.478, 4.023, 21.865], [7.224, 4.642, 14.522], [7.024, 8.757, 13.984], [8.058, 0.452, 14.721], [2.192, 5.37, 19.894], [2.515, 6.083, 14.687], [9.57, 1.527, 12.599], [3.733, 5.173, 17.964], [9.346, 9.073, 13.491], [5.65, 3.975, 18.133], [3.191, 7.901, 14.273], [9.246, 3.7, 17.832], [3.934, -0.019, 17.76], [8.858, 4.8, 15.857], [6.022, 4.726, 12.027], [1.273, 6.408, 16.266], [3.701, 0.616, 13.316], [7.411, 2.617, 13.845], [0.473, 2.58, 18.272], [2.054, 0.677, 14.731], [0.448, 9.648, 15.432]]}, "run_times": ["melt and quench of 2 cells with the learned potential PET-MAD, 64 runs (164 atoms): 2,868 to 4,470 s each on 4 vCPUs (AMD EPYC, Intel Xeon).", "r²SCAN relaxation in VASP, 128 runs (164 atoms): 917 to 5,126 s each on 16 vCPUs (AMD EPYC, Intel Xeon).", "HSE06 single point in VASP, 4 runs (164 atoms): 1,371 to 2,022 s each on 16 vCPUs (AMD EPYC, Intel Xeon)."]}